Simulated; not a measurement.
{"material": "amorphous SiO₂/largely crystalline HfO₂ with an oxide layer of U, at 3.6×10¹⁴ cations/cm²", "family": "thinner and thicker dipole layers between amorphous silica and largely crystalline hafnia", "design": {"dopant": "U", "codopant": null, "share": 50, "cations": 4}, "added_cations_1e14_per_cm2": {"U": 3.63}, "method": "Learned potentials made this structure. NEP89 quenched the two films, and PET-MAD relaxed them, and then, with every mass set to 25 u, melted the middle of the stack at 5000 K, held it at 3200 K for 4.5 ps, cooled it to 1400 K in 9 ps and then to 100 K, and relaxed it. r²SCAN at 500 eV (PAW, Γ point, dipole correction) then relaxed it for up to 12 steps, towards 0.12 eV/Å. Atoms tagged 0 stayed where the potentials put them, and those tagged 2 moved as one body. The undoped stacks' and crystalline oxides' values were calculated beforehand in the DFT code, with the same PAW files. A threshold shift is the vacuum step of a blank, which is the same stack with a layer of HfO₂, less this stack's. The blank's layer has as many cations as this one. What HSE06 adds to the blank is taken from a blank with eight. No cell was tested for whether bonds still join the silica to the hafnia.", "check_against_measurements": "At this dose the method failed its check. With La, Al and Y, mean shifts from the blank were 0.165 V off, where predicting no shift gives 0.166, though the three came out in the measured order. From the stack with no layer, which wasn't the check's zero, they were 0.05 V off. The measured values were interpolated or scaled from other doses, and the other elements and quantities are unchecked at this one. No measured shift was compared for U.", "limits": "There is no silicon channel, gate metal or fixed charge, and the layer was put at the interface by hand. The potentials have no explicit long-range electrostatics. PET-MAD's energies favour large dipoles more than r²SCAN's do, so it probably exaggerates differences between layers. The slab's free faces can set its gap. The melt's height is fixed by an assumed volume for each oxide, which the added thickness mostly repeats.", "note": "This is one small glass. Its step scatters from glass to glass by 0.6 to 1.2 V, depending on the layer, so only the mean of many is a prediction. A state's shares are as the DFT code divides it among the atoms, and another division would give other shares.", "zero_of_the_shifts": "The blank only adds HfO₂ to HfO₂, which should shift nothing, yet its vacuum step lies 0.21 ± 0.05 V from that of the stack with no layer, for an unknown cause. So the zero of these shifts is unsure by about that much, and those from the blank were mostly more negative than the measured ones.", "threshold_shift_of_all_cells_V": {"mean": -0.295, "standard_error": 0.068, "cells": 122, "mean_from_the_stack_with_no_layer": -0.094}, "r2SCAN": {"vacuum_step_hafnia_less_silica_eV": -0.765, "slab_gap_eV": 1.701, "highest_filled_state_shares": {"Si": 0.0, "O": 0.94, "Hf": 0.04, "U": 0.01}, "lowest_empty_state_shares": {"Si": 0.0, "O": 0.1, "Hf": 0.01, "U": 0.89}, "threshold_shift_V": 0.267, "largest_force_left_eV_per_angstrom": 0.111, "dopants": {"U": {"effective_coordination_number": 3.77, "oxygen_bond_angstrom": 1.976, "share_of_its_oxygens_on_Si": 0.12, "share_of_its_oxygens_on_Hf": 0.82}}, "Si_O_Si_bridges": 39, "oxygens_on_one_Si": 18, "O_O_bonds": 0}, "structure_from_the_learned_potentials": {"cell_angstrom": [10.5, 10.5, 30.0], "elements": "Si O O Si Si Si Si O O Si Si O Si O O O O O O Si O O Si O O O O Si O Si O Si O O O O O O Si O O O Si O Si O Si Si O Si O Si Si O O Si O O O O O O O Si O Si O O O O O O O O O O Hf O O O O O O Hf Hf O Hf Hf Hf Hf O Hf O O Hf Hf Hf O O O O O O Hf Hf O O O O O O O Hf O O Hf O O O O O Hf O Hf O O O O O O O Hf O Hf O Hf Hf O O O Hf O Hf Hf O O O O U O O O O U U O O O U O", "tags": "1110011111001010100011011001101010001010101110000111001010011011011101011112112112111111121112112111212211211121221112212111221212211211211122111111111111111111", "positions_angstrom": [[1.27, 9.308, 16.743], [3.967, 4.216, 11.033], [5.498, 1.94, 17.754], [3.596, 3.694, 6.796], [5.059, 10.08, 8.615], [6.777, 1.177, 18.446], [3.036, 5.256, 11.885], [8.558, 0.949, 11.825], [1.549, 7.999, 17.696], [9.452, 7.687, 12.983], [6.963, 6.134, 8.383], [6.933, 4.547, 8.673], [9.139, 10.068, 11.206], [4.485, 0.013, 5.405], [3.81, 6.593, 12.311], [4.47, 0.942, 7.919], [3.055, 10.351, 12.363], [0.477, 1.61, 8.062], [4.698, 9.013, 7.468], [1.615, 8.083, 7.254], [2.71, 1.367, 15.034], [10.237, 5.911, 9.494], [4.222, 6.594, 6.748], [10.484, 4.194, 11.437], [7.836, 3.406, 11.008], [10.227, 4.294, 7.405], [6.672, 10.283, 8.782], [3.866, 0.544, 11.139], [6.879, 2.454, 13.313], [5.058, 1.201, 6.402], [8.616, 7.782, 14.382], [3.952, 9.093, 6.004], [10.046, 10.444, 9.915], [4.401, 7.62, 5.468], [2.312, 8.982, 6.045], [0.42, 6.954, 7.182], [0.168, 6.664, 13.204], [8.428, 6.353, 7.68], [4.14, 3.114, 9.838], [5.656, 6.439, 7.491], [9.873, 9.153, 12.352], [4.059, 3.789, 8.343], [5.406, 1.719, 13.355], [3.238, 1.797, 10.27], [7.132, 3.218, 9.559], [4.502, 2.638, 5.951], [7.608, 0.792, 7.883], [0.862, 3.185, 7.88], [8.03, 2.126, 8.754], [7.282, 7.739, 11.098], [2.266, 4.598, 13.168], [0.753, 4.928, 10.265], [9.959, 5.845, 7.921], [2.048, 3.235, 6.779], [7.876, 9.184, 10.733], [10.395, 0.1, 8.316], [6.835, 6.981, 9.749], [1.39, 3.783, 9.306], [3.802, 5.15, 6.147], [4.347, 9.906, 10.052], [5.838, 5.802, 13.68], [8.996, 0.065, 7.454], [9.265, 3.055, 13.26], [5.094, 7.114, 13.11], [0.916, 9.347, 8.055], [8.174, 2.443, 12.265], [5.677, 2.613, 9.808], [6.011, 7.947, 12.081], [6.688, 1.162, 6.567], [1.949, 5.83, 10.829], [2.917, 7.122, 7.663], [7.241, 3.267, 15.92], [4.49, 2.953, 20.213], [1.862, 4.642, 16.765], [1.27, 8.206, 20.218], [6.995, 0.325, 24.595], [0.652, 4.154, 18.339], [0.573, 5.995, 19.262], [8.925, 6.101, 22.955], [9.646, 9.78, 19.655], [4.562, 8.118, 14.314], [10.189, 4.061, 22.214], [8.247, 1.46, 17.814], [0.017, 0.771, 18.526], [0.194, 4.685, 13.303], [5.144, 1.261, 11.845], [3.859, 0.491, 18.023], [7.054, 6.388, 19.698], [0.463, 2.431, 21.301], [5.522, 5.901, 23.464], [6.384, 4.646, 18.715], [5.847, 2.301, 21.641], [9.236, 4.388, 17.498], [3.835, 9.493, 23.423], [5.212, 9.083, 20.108], [0.05, 6.013, 21.56], [7.861, 7.679, 22.249], [3.524, 5.302, 19.408], [0.704, 3.251, 14.738], [6.975, 8.349, 20.584], [6.907, 4.903, 24.438], [10.206, 9.551, 17.216], [0.627, 7.602, 22.719], [5.755, 9.944, 23.404], [2.744, 7.271, 19.198], [9.36, 7.519, 20.767], [7.669, 2.768, 22.505], [6.483, 6.127, 21.664], [3.094, 2.441, 17.736], [4.062, 0.29, 20.494], [2.247, 2.564, 22.34], [0.425, 2.384, 17.146], [2.999, 0.636, 22.167], [6.32, 7.972, 23.575], [3.697, 6.926, 16.937], [10.163, 7.951, 18.754], [8.552, 4.99, 20.197], [6.64, 0.357, 21.787], [4.881, 4.188, 22.441], [5.499, 7.328, 18.808], [3.768, 6.633, 23.967], [3.175, 4.188, 21.29], [6.63, 6.014, 16.127], [3.464, 9.929, 14.304], [8.804, 9.359, 22.866], [10.148, 0.893, 22.31], [6.827, 8.625, 16.4], [9.16, 2.488, 24.544], [8.336, 7.132, 18.285], [2.096, 5.727, 21.932], [4.715, 1.379, 22.991], [5.843, 4.26, 14.904], [1.621, 3.621, 20.023], [8.437, 1.017, 23.425], [4.196, 9.95, 16.381], [10.472, 9.39, 21.561], [8.561, 4.144, 23.64], [3.84, 7.804, 21.026], [1.198, 0.802, 20.214], [6.056, 10.239, 18.611], [2.718, 7.76, 22.722], [1.714, 9.691, 22.471], [8.136, 3.562, 18.981], [4.538, 3.851, 18.356], [10.25, 6.918, 16.528], [5.204, 0.44, 14.264], [6.974, 2.048, 19.847], [8.447, 6.952, 11.9], [5.179, 7.947, 16.676], [9.264, 0.998, 15.196], [4.457, 4.254, 16.321], [4.566, 2.988, 14.001], [1.849, 0.119, 17.6], [2.486, 3.098, 15.711], [8.515, 6.554, 16.113], [9.175, 4.888, 14.897], [1.773, 9.246, 15.242], [3.745, 8.998, 18.669], [9.168, 2.758, 15.558], [9.884, 2.616, 19.528]]}, "structure_after_r2SCAN": {"cell_angstrom": [10.5, 10.5, 30.0], "elements": "Si O O Si Si Si Si O O Si Si O Si O O O O O O Si O O Si O O O O Si O Si O Si O O O O O O Si O O O Si O Si O Si Si O Si O Si Si O O Si O O O O O O O Si O Si O O O O O O O O O O Hf O O O O O O Hf Hf O Hf Hf Hf Hf O Hf O O Hf Hf Hf O O O O O O Hf Hf O O O O O O O Hf O O Hf O O O O O Hf O Hf O O O O O O O Hf O Hf O Hf Hf O O O Hf O Hf Hf O O O O U O O O O U U O O O U O", "tags": "1110011111001010100011011001101010001010101110000111001010011011011101011112112112111111121112112111212211211121221112212111221212211211211122111111111111111111", "positions_angstrom": [[1.781, 9.186, 16.856], [4.134, 4.292, 10.962], [6.045, 1.821, 17.833], [3.596, 3.694, 6.796], [5.059, 10.08, 8.615], [7.333, 1.06, 18.499], [3.209, 5.35, 11.774], [8.732, 0.998, 11.918], [2.054, 7.87, 17.789], [9.676, 7.654, 12.886], [6.963, 6.134, 8.383], [6.933, 4.547, 8.673], [9.236, 10.11, 11.237], [4.485, 0.013, 5.405], [4.023, 6.656, 12.238], [4.47, 0.942, 7.919], [3.298, 10.337, 12.476], [0.477, 1.61, 8.062], [4.698, 9.013, 7.468], [1.615, 8.083, 7.254], [3.053, 1.173, 15.226], [10.278, 5.912, 9.492], [4.222, 6.594, 6.748], [10.631, 4.262, 11.483], [7.953, 3.41, 11.009], [10.227, 4.294, 7.405], [6.672, 10.283, 8.782], [3.998, 0.565, 11.195], [7.015, 2.545, 13.31], [5.058, 1.201, 6.402], [8.883, 7.666, 14.33], [3.952, 9.093, 6.004], [10.094, 10.481, 9.922], [4.401, 7.62, 5.468], [2.312, 8.982, 6.045], [0.42, 6.954, 7.182], [0.414, 6.664, 13.12], [8.428, 6.353, 7.68], [4.213, 3.124, 9.832], [5.656, 6.439, 7.491], [10.016, 9.164, 12.331], [4.059, 3.789, 8.343], [5.598, 1.709, 13.374], [3.328, 1.829, 10.368], [7.182, 3.228, 9.576], [4.502, 2.638, 5.951], [7.608, 0.792, 7.883], [0.862, 3.185, 7.88], [8.03, 2.126, 8.754], [7.442, 7.747, 11.077], [2.507, 4.676, 13.07], [0.842, 4.974, 10.254], [9.959, 5.845, 7.921], [2.048, 3.235, 6.779], [7.954, 9.244, 10.775], [10.395, 0.1, 8.316], [6.903, 7.011, 9.746], [1.39, 3.783, 9.306], [3.802, 5.15, 6.147], [4.397, 9.928, 10.081], [5.991, 5.675, 13.688], [8.996, 0.065, 7.454], [9.42, 3.135, 13.348], [5.311, 7.024, 13.125], [0.916, 9.347, 8.055], [8.357, 2.512, 12.306], [5.738, 2.6, 9.809], [6.262, 7.892, 12.167], [6.688, 1.162, 6.567], [2.09, 5.878, 10.724], [2.917, 7.122, 7.663], [7.695, 3.2, 15.878], [5.066, 2.825, 20.303], [2.328, 4.53, 16.857], [1.85, 8.088, 20.312], [7.609, 0.209, 24.681], [1.177, 4.07, 18.474], [1.147, 5.906, 19.33], [9.539, 5.985, 23.041], [10.257, 9.695, 19.783], [4.874, 8.005, 14.381], [10.803, 3.945, 22.3], [8.786, 1.403, 17.85], [0.63, 0.665, 18.65], [0.512, 4.69, 13.325], [5.294, 1.29, 11.868], [4.416, 0.358, 18.113], [7.627, 6.252, 19.779], [1.072, 2.322, 21.401], [6.137, 5.785, 23.551], [6.959, 4.515, 18.8], [6.449, 2.187, 21.726], [9.778, 4.229, 17.576], [4.45, 9.376, 23.509], [5.81, 8.945, 20.165], [0.659, 5.896, 21.664], [8.476, 7.563, 22.335], [4.11, 5.184, 19.486], [1.159, 3.163, 14.714], [7.557, 8.206, 20.671], [7.521, 4.786, 24.525], [10.733, 9.49, 17.336], [1.241, 7.486, 22.805], [6.369, 9.828, 23.491], [3.302, 7.142, 19.286], [9.956, 7.399, 20.855], [8.283, 2.652, 22.592], [7.107, 5.991, 21.749], [3.639, 2.309, 17.818], [4.673, 0.148, 20.583], [2.861, 2.448, 22.426], [1.026, 2.272, 17.19], [3.613, 0.52, 22.254], [6.935, 7.856, 23.661], [4.186, 6.784, 17.054], [10.703, 7.858, 18.861], [9.153, 4.865, 20.264], [7.254, 0.241, 21.874], [5.495, 4.072, 22.528], [6.102, 7.215, 18.845], [4.383, 6.517, 24.053], [3.786, 4.067, 21.383], [7.065, 5.937, 16.099], [3.847, 9.829, 14.35], [9.418, 9.242, 22.952], [10.762, 0.777, 22.396], [7.336, 8.475, 16.488], [9.774, 2.372, 24.63], [8.914, 6.989, 18.353], [2.71, 5.611, 22.019], [5.33, 1.263, 23.078], [6.21, 4.15, 14.915], [2.195, 3.541, 20.124], [9.051, 0.901, 23.512], [4.729, 9.82, 16.446], [11.087, 9.265, 21.681], [9.175, 4.028, 23.726], [4.437, 7.674, 21.095], [1.85, 0.734, 20.286], [6.633, 10.115, 18.673], [3.333, 7.644, 22.809], [2.328, 9.575, 22.557], [8.695, 3.425, 19.081], [5.107, 3.733, 18.423], [10.666, 7.022, 16.469], [5.541, 0.397, 14.257], [7.541, 1.902, 19.918], [8.667, 6.959, 11.795], [5.649, 7.818, 16.731], [9.661, 1.005, 15.206], [4.942, 4.149, 16.428], [4.755, 2.908, 14.151], [2.414, -0.028, 17.709], [2.872, 2.917, 15.864], [8.937, 6.597, 16.131], [9.712, 4.887, 15.063], [2.229, 9.104, 15.345], [4.319, 8.853, 18.732], [9.656, 2.738, 15.648], [10.472, 2.493, 19.617]]}, "run_times": ["melt and quench of 2 cells with the learned potential PET-MAD, 64 runs (160 atoms): 1,976 to 4,891 s each on 4 vCPUs (AMD EPYC, Intel Xeon).", "r²SCAN relaxation, 128 runs (160 atoms): 357 to 4,882 s each on 16 vCPUs (AMD EPYC, Intel Xeon).", "HSE06 single point, 4 runs (160 atoms): 571 to 777 s each on 16 vCPUs (AMD EPYC)."]}